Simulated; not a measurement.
{"formula": "Cs2(OH)F", "space_group": "P2_1/m", "property": "band gap", "method": {"name": "HSE06, without phonons or spin–orbit coupling, but for the values that name the coupling", "program": "dft", "known_error": "In our tests on crystals other than halides to which it gave 4 to 6 eV, HSE06 missed 14 measured band gaps by 0.4 eV on average, nearly always too narrow, and 28 edges of absorption by as much, either way."}, "notes": ["Coordinates of k are in the reciprocal axes of the conventional cell."], "values": {"band_gap_eV": 5.45, "gap_type": "indirect", "valence_top_at": "zone-boundary point k = (0, 0.5, 0)", "conduction_bottom_at": "Γ", "least_direct_gap_eV": 5.54, "least_direct_gap_at": "Γ", "band_gap_with_spin_orbit_eV": 5.44}, "structure": {"cell": {"a": 6.242, "b": 4.409, "c": 8.566, "beta": 97.91}, "sites": [["Cs", "2e", 0.2321, 0.25, 0.4075], ["Cs", "2e", 0.2272, 0.25, 0.8974], ["O", "2e", 0.763, 0.25, 0.8478], ["H", "2e", 0.6227, 0.25, 0.7856], ["F", "2e", 0.7295, 0.25, 0.3556]], "relaxed_in": "r²SCAN", "starting_structure": "a calculated one from the Open Quantum Materials Database"}, "ground_state": {"method": "r²SCAN", "program": "dft", "energy_above_hull_meV_per_atom": 35, "band_gap_eV": 4.48, "magnetic_order": "none"}, "notes_on_the_results": {"notes": ["The gap with spin–orbit coupling is HSE06's, less the 0.01 eV that the coupling takes from the gap in r²SCAN on this structure."]}, "run_times": {"this_property": ["HSE06 single point with band energies (10 atoms, 30 k-points, bands at 7 k-points): 10 s on 16 vCPUs (Intel Xeon).", "r²SCAN+SOC single point with band energies (10 atoms, 50 k-points, with a search for the band edges over many further k-points): 24 s on 16 vCPUs (Intel Xeon).", "Together these used 9.1 vCPU-minutes.", "Of these, the runs added for a study of the band edges with spin–orbit coupling (methods run: r²SCAN+SOC) used 6.4 vCPU-minutes.", "A calculation may also rest on runs that weren't added for it."]}}